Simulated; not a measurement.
{"title": "The resistivity that dilute W adds to Mo", "method": "Plane-wave PAW DFT in our DFT code, at 570 eV with a Fermi–Dirac smearing of 0.1 eV. In a small cell of 64 sites, r²SCAN relaxed each defect from one or more shaken starts with no symmetry, and the lowest end was searched for lower electronic and magnetic states in each functional but LAK, which is run without spin, and only where r²SCAN finds no moment. A moment that gains under 0.01 eV is dropped. That form, and up to two within 0.2 eV of it, were then relaxed with their symmetry held in a large cell of 216 sites at the crystal's own lattice, which chose between them. The resistivity is that of a lone defect in the infinite metal, to all orders in the large cell's self-consistent potential (on 4×4×4 k-points), and is averaged over its equivalent sites and orientations. One at.% is one defect for each 100 of the crystal's atoms. PBEsol, RPBE and LAK take the same structure, scaled to their own volume of the crystal. It's the cold, dilute limit, with no phonons, clusters or Kondo effect, and with no spin–orbit coupling unless that is named.", "our tests": "In our r²SCAN tests on about ten symmetric defects in six good metals, a denser mesh or a smearing of 0.04 eV changed the resistivity by at most 2%, and a cell of half the size by at most 4% (or 5% for one very weak scatterer). On 28 impurities' places, about twice as many fresh starts of the same kinds found nothing lower by more than about 0.01 eV, but other kinds of start often did. The functionals' spread is no bound on the error. Where H, B, C, N, O, F, P, S, Cl or Ar stands for a host atom, it was also searched from farther off that site. That found a lower form or pair at about one site in five, as their records say. Other guests had that search only in a few roomy hosts. About 600 of the searched sites also had a wider search in VASP, which led to a still lower form or pair at about 4% of them, so some of the rest probably have one too.", "lab check": "This method passed its lab check on elemental metals. The main method differed from the measured residual resistivities of 67 solutes and vacancies, in 12 elemental metals, by 30% on average, where our limit for passing is 35%. The 6 vacancies were off by a factor of 1.6 on average (5 too high), and the 12 solutes in cobalt by a factor of 1.6 on average (11 too low). The worst was a magnetic solute, too low by a factor of 4.9 in r²SCAN, but within a quarter in three other functionals. The main method differed from 6 less certain values, among them Ru's only two, by a factor of 2.3 on average. We found no measurement for Rh, Ir or a compound.", "host": {"formula": "Mo", "structure": "bcc", "space group": "Im-3m (229)", "a, b and c in r²SCAN, Å": [3.151, 3.151, 3.151]}, "defects": [{"defect": "W on the Mo site", "the added resistivity in the dilute limit, in µΩ·cm per at.%, as a mean over directions": {"r²SCAN": 0.05, "PBEsol": 0.044, "RPBE": 0.051, "LAK": 0.073}, "the methods' range, as % of their mean": 53, "that resistivity from the small cell, in r²SCAN": {"relaxed": 0.05, "with the host's atoms left on their sites": 0.049, "relaxed, with spin–orbit coupling": 0.08}, "the relaxed defect, in r²SCAN": {"nearest atoms' distances from it, Å (and those of their sites in the perfect crystal)": ["8 Mo at 2.73 (2.73)", "6 Mo at 3.15 (3.15)"], "largest move of a host atom, Å": 0.0, "swelling of the crystal at a fixed number of sites, Å³, from the stress": 0.3, "Bader charge, e": -0.18}, "search": {"starts": 1}, "doubts": ["Some of these results are doubtful; see the notes after them."], "notes_on_the_results": {"doubts": ["Spin–orbit coupling, which these values lack, raises the small cell's by 60%."]}}], "series": ["The resistivity of W in place of an atom in conductors for wiring", "The resistivity of foreign atoms on the Mo site of Mo"], "structures, in r²SCAN": {"crystal": {"primitive vectors, Å": [[-1.5755, 1.5755, 1.5755], [1.5755, -1.5755, 1.5755], [1.5755, 1.5755, -1.5755]], "atoms, Å": ["Mo 0 0 0"], "supercell, in primitive vectors": [[6, 0, 0], [0, 6, 0], [0, 0, 6]]}, "W on the Mo site": {"place in the crystal, Å": [0.0, 0.0, 0.0], "nearest atoms, from there": ["W 0 0 0", "Mo 1.577 1.577 -1.577", "Mo -1.577 -1.577 1.577", "Mo 1.577 -1.577 1.577", "Mo -1.577 1.577 -1.577", "Mo -1.577 1.577 1.577", "Mo 1.577 1.577 1.577", "Mo 1.577 -1.577 -1.577", "Mo -1.577 -1.577 -1.577", "Mo 3.15 0 0", "Mo -3.15 0 0", "Mo 0 3.15 0", "Mo 0 0 3.15", "Mo 0 -3.15 0", "Mo 0 0 -3.15", "Mo 0 -3.152 3.152", "Mo 0 3.152 -3.152", "Mo -3.152 0 3.152", "Mo 3.152 3.152 0", "Mo 3.152 0 3.152", "Mo -3.152 3.152 0", "Mo 0 3.152 3.152", "Mo 0 -3.152 -3.152", "Mo 3.152 0 -3.152", "Mo 3.152 -3.152 0", "Mo -3.152 0 -3.152", "Mo -3.152 -3.152 0"]}}, "run_times": ["r²SCAN relaxation of the perfect crystal in our DFT code (1 atoms): 5 s on 8 vCPUs (AMD EPYC).", "r²SCAN relaxations from several starts, without symmetry, in our DFT code (64 atoms): 1,138 s on 16 vCPUs (AMD EPYC).", "r²SCAN search for lower electronic states in our DFT code (64 atoms): 979 s on 16 vCPUs (AMD EPYC).", "PBEsol stresses of the perfect crystal, for its volume, in our DFT code (1 atoms): 10 s on 8 vCPUs (AMD EPYC).", "PBEsol search for lower electronic states in our DFT code (64 atoms): 513 s on 16 vCPUs (AMD EPYC).", "RPBE stresses of the perfect crystal, for its volume, in our DFT code (1 atoms): 6 s on 8 vCPUs (AMD EPYC).", "RPBE search for lower electronic states in our DFT code (64 atoms): 478 s on 16 vCPUs (AMD EPYC).", "r²SCAN relaxation in our DFT code (216 atoms): 150 s on 16 vCPUs (AMD EPYC).", "r²SCAN residual resistivity in our DFT code, 3 runs (64 to 216 atoms): 57 to 471 s each on 16 vCPUs (AMD EPYC).", "PBEsol residual resistivity in our DFT code (216 atoms): 533 s on 16 vCPUs (AMD EPYC).", "RPBE residual resistivity in our DFT code (216 atoms): 422 s on 16 vCPUs (AMD EPYC).", "LAK stresses of the perfect crystal, for its volume, in our DFT code (1 atoms): 7 s on 8 vCPUs (AMD EPYC).", "LAK residual resistivity in our DFT code, in which at least one calculation stopped for want of memory: 249 s on 16 vCPUs (AMD EPYC).", "LAK residual resistivity in our DFT code (216 atoms): 24 s on one H200.", "r²SCAN+SOC residual resistivity in our DFT code (64 atoms): 270 s on 16 vCPUs (AMD EPYC).", "r²SCAN single point on the perfect supercell in our DFT code, 2 runs (64 to 216 atoms): 11 to 58 s each on 16 vCPUs (AMD EPYC).", "PBEsol single point on the perfect supercell in our DFT code (216 atoms): 51 s on 16 vCPUs (AMD EPYC).", "RPBE single point on the perfect supercell in our DFT code (216 atoms): 58 s on 16 vCPUs (AMD EPYC).", "r²SCAN stresses of the perfect crystal, for its volume, in our DFT code (1 atoms): 6 s on 8 vCPUs (AMD EPYC)."]}